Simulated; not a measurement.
{"formula": "BiCuO3", "space_group": "Pnma", "property": "dielectric response", "method": {"name": "r²SCAN perturbation theory, at 0 K", "program": "dft", "known_error": "In our tests of r²SCAN on salts of Pb or Bi, without spin–orbit coupling, the static permittivity was typically 17% from the measured one and up to 68% (12 crystals), and no electronic permittivity under 10 was compared with a measurement."}, "notes": ["Our six compounds of Cu had electronic permittivities 15 to 38% too high.", "The indices and the reflectance, at normal incidence, hold well below the gap and above the vibrations, and the polarisability is by Clausius and Mossotti's relation. A single permittivity is a mean over directions, and the single index and the reflectance follow from the mean electronic permittivity. The principal indices are listed lowest first, and the birefringence is their spread.", "Tensors have x along a and y in the plane of a and b, and a Born tensor is that of the atom at its site's listed position, with a row for each direction of the field. An element's sites are numbered in the structure's order.", "The listed frequencies are harmonic, at Γ and transverse, with each degenerate set given once. Stability away from Γ wasn't calculated.", "The remaining notes are on the crystal's structure and ground state.", "r²SCAN binds monovalent Cu in oxides too weakly against divalent Cu and the metal, by about 0.1 eV for each Cu atom in our test against measurement. So it makes Cu₂O unstable against CuO and Cu, though the real one is stable.", "r²SCAN puts Cu's and Ag's filled d levels too high, so such a compound's gap is typically 0.8 to 1.5 eV too narrow, and can close."], "caution": "Some of these results are doubtful; see the notes after them.", "structure": {"cell": {"a": 8.892, "b": 6.124, "c": 5.299}, "sites": [["Bi", "4c", 0.1832, 0.25, 0.5123], ["Cu", "4a", 0, 0, 0], ["O", "4c", 0.4266, 0.25, 0.6507], ["O", "8d", 0.1701, 0.4963, 0.8163]], "relaxed_in": "r²SCAN", "starting_structure": "a calculated one from the Alexandria database"}, "values": {"static_permittivity": 16.2, "electronic_permittivity": 8.49, "ionic_permittivity": 7.73, "refractive_index": 2.91, "principal_refractive_indices": [2.622, 2.976, 3.121], "birefringence": 0.499, "reflectance_below_the_gap": 0.239, "electronic_polarisability_Å3_per_formula_unit": 12.3, "static_permittivity_tensor": [[14.2, 0, 0], [0, 18.9, 0], [0, 0, 15.5]], "electronic_permittivity_tensor": [[8.86, 0, 0], [0, 9.74, 0], [0, 0, 6.87]], "born_charges_e": [{"site": "Bi", "mean": 4.17, "tensor": [[3.53, 0, -2.14], [0, 4.62, 0], [-1.4, 0, 4.36]]}, {"site": "Cu", "mean": 1.37, "tensor": [[2.06, -0.17, -0.53], [-0.22, 1.25, -0.42], [-0.59, 0.41, 0.81]]}, {"site": "O1", "mean": -1.58, "tensor": [[-1.52, 0, 0.19], [0, -2.25, 0], [0.08, 0, -0.96]]}, {"site": "O2", "mean": -1.98, "tensor": [[-2.03, 0.36, 0.99], [-0.49, -1.81, -0.96], [-0.05, -0.87, -2.1]]}], "infrared_active_frequencies_cm-1": [80, 95, 106, 143, 159, 170, 189, 201, 219, 222, 243, 249, 287, 310, 464, 468, 480, 515, 543, 556, 594, 610, 653, 663, 687], "permittivity_that_each_adds": [0.65, 0.01, 1.31, 1.21, 0.03, 0.88, 1.24, 0.0, 0.11, 0.07, 0.15, 0.01, 0.55, 0.08, 0.11, 0.48, 0.01, 0.04, 0.08, 0.11, 0.06, 0.19, 0.27, 0.0, 0.09], "other_optical_frequencies_cm-1": [59, 72, 74, 77, 106, 112, 114, 129, 144, 147, 178, 180, 224, 241, 244, 325, 356, 389, 422, 434, 503, 505, 533, 548, 548, 582, 596, 608, 614, 627, 633, 647], "highest_polar_longitudinal_frequency_cm-1": 704}, "ground_state": {"method": "r²SCAN", "program": "dft", "energy_above_hull_meV_per_atom": 28, "magnetic_order": "none"}, "notes_on_the_results": {"notes": ["The k-mesh may be coarse for the vibrations. It wasn't refined further, since a small error in their forces would change the static permittivity by under 4%.", "The least direct gap is only 0.88 eV in r²SCAN, whose gaps are usually too narrow, and spin–orbit coupling is left out, so the electronic permittivity and the figures that follow from it may be far off.", "Of the 7.73 that the ions add to the mean permittivity, 1.31 comes from the vibration at 106 cm⁻¹ (kinetic energy 47% Cu, 30% O and 23% Bi), 1.24 from that at 189 cm⁻¹ (37% Bi, 35% Cu and 29% O) and 1.21 from that at 143 cm⁻¹ (56% Cu, 28% Bi and 17% O). The lowest vibration that adds 0.1 or more is at 80 cm⁻¹ (82% Bi and 11% Cu), and adds 0.65. The polar vibrations' mean frequency, weighted by what each adds and taken over inverse squares, is 146 cm⁻¹.", "The lowest optical vibration's kinetic energy is 90% Bi and 10% O, and the highest one's 72% O and 27% Cu.", "The structure's symmetry forbids piezoelectricity.", "The remaining notes are on the crystal's structure and ground state.", "The crystal's relaxation moved far from the starting structure."]}, "run_times": {"this_property": ["r²SCAN DFPT Γ-point phonons, permittivity and Born charges with their ground state (20 atoms, 90 k-points, further k-points of its own for the field's response): 86 s on 16 vCPUs (AMD EPYC)."]}}